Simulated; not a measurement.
{"formula": "C", "space_group": "Fmmm", "property": "relaxed structure and formation energy", "method": {"name": "r²SCAN+rVV10", "program": "dft", "known_error": "On layered crystals in our tests, it missed measured formation enthalpies by 0.08 eV per atom and volumes by 1.9% on average. Its competing phases and elements may have used any of our builds. Put on one zero, their energies agreed within 0.13 meV per atom in nine of ten, but about one magnetic run in fifty ended in another state."}, "notes": ["A learned potential took the relaxation's first steps, and DFT finished it. No distortion of lower symmetry was looked for, except any that an order of spins or orbitals brings, so the crystal may be unstable against one.", "The hull is built from a list of measured and predicted phases of these elements, in the same method. Most of those were relaxed by a learned potential and then loosely by DFT, which in a few left the potential's cell as it was."], "caution": "Some of these results are doubtful; see the notes after them.", "values": {"formation_energy_eV_per_atom": 0.0, "energy_above_hull_meV_per_atom": 0, "cohesive_energy_eV_per_atom": 7.71, "band_gap_eV": 0.0, "states_at_fermi_level_per_eV_per_atom": 0.008, "unenhanced_sommerfeld_coefficient_mJ_per_K2_per_mol_of_atoms": 0.019, "density_g_per_cm3": 2.27, "volume_Å3_per_atom": 8.79, "magnetic_order": "none", "dimensions_of_bonding": 2, "is_polar": false, "nearest_neighbours_Å": {"C–C": 1.42}, "neighbours": {"C": "3 C at 1.42 Å"}}, "measured": ["Measured on C (graphite): Sommerfeld coefficient 0.0138 mJ/(K²·mol of atoms) (natural Madagascar graphite, fit below 1 K, low-temperature specific heat).", "Measured on C (graphite, P63/mmc): Sommerfeld coefficient 0.0138 mJ/(K²·mol of atoms) (single crystal, natural crystal, measured down to 0.4 K, low-temperature calorimetry).", "Measured on C (graphite): Sommerfeld coefficient 0.0138 mJ/(K²·mol of atoms) (single crystal, natural crystal, fit below 1.2 K, low-temperature calorimetry).", "Measured on C (diamond): band gap 5.47 eV (near room temperature).", "Measured on C (diamond, Fd-3m): band gap 5.45 eV (298 K).", "Measured on C (phase not stated): band gap 5.47 eV (indirect).", "Measured on C (phase not stated): cohesive energy 716.67 kJ/mol (sublimation enthalpy at 298 K, not 0 K).", "Measured on C (diamond, Fd-3m): cohesive energy 170 kcal/mol (approximate).", "Measured on C (diamond, Fd-3m): cohesive energy 170.9 kcal/mol (heat of sublimation).", "Measured on C (hexagonal diamond (lonsdaleite, 2H), P63/mmc): density 3.52 g/cm³ (theoretical density from lattice constants).", "Measured on C (phase not stated): density 3.52 g/cm³ (single crystal, 298 K, listed as crystal).", "Measured on C (hexagonal, P63/mmc): density 2.26 g/cm³ (293 K).", "Measured on C (diamond, Fd-3m): formation enthalpy 1.88 kJ/mol (298 K).", "Measured on C (diamond, Fd-3m): formation enthalpy 0.0196 eV/atom (298 K).", "Measured: volume 8.74 Å³/atom (diffraction)."], "structure": {"cell": {"a": 2.456, "b": 4.251, "c": 6.738}, "sites": [["C", "8h", 0, 0.1667, 0]], "relaxed_in": "r²SCAN+rVV10", "before_relaxation": {"source": "a calculated one from the Materials Project", "space_group": "Cmme", "cell": {"a": 2.449, "b": 4.248, "c": 7.036}, "sites": [["C", "8m", 0, 0.0831, 0.2443]]}}, "notes_on_the_results": {"notes": ["The states at the Fermi level are averaged over about 0.1 eV. The mesh of k-points doesn't resolve so few, so they and the Sommerfeld coefficient are only rough.", "In a separate calculation of its elastic constants at 0 K, a strain lowered the structure's energy, so it came out mechanically unstable. These values are for it undistorted.", "The crystal's relaxation began in space group Cmme with 4 atoms in the primitive cell, and ended within 0.03 Å of the higher symmetry of space group Fmmm.", "The strongest bonds, judged by their lengths, form layers, and the shortest contact between those is C–C at 3.44 Å.", "The formation energy is relative to graphite.", "Another structure of this formula, a measured one (COD 1200018) in space group R-3m, lies 2 meV per atom below the crystal, which counts as a tie, and has nearly the same volume.", "No moments survive from a start with parallel spins.", "It has no gap, as the valence and conduction bands overlap, by at least 0.44 eV."]}, "run_times": {"relaxation_and_ground_state": ["The learned potential PET-MAD, first guess at the structure, which DFT may not use (4 atoms): 17 s on 4 vCPUs (AMD EPYC).", "r²SCAN+rVV10 single point, 2 runs (spin-polarised): 4 s (2 atoms, 480 k-points) and 5 s (4 atoms, 243 k-points) on 4 vCPUs (AMD EPYC).", "r²SCAN+rVV10 relaxation, 4 runs: from 7 s (2 atoms, 1,152 k-points, 7 steps) to 18 s (2 atoms, 5,376 k-points, 8 steps) on 4 vCPUs (AMD EPYC), summing to 42 s.", "r²SCAN+rVV10 relaxation, 2 runs (7 steps): 12 s (4 atoms, 6,400 k-points) and 14 s (2 atoms, 12,000 k-points) on 16 vCPUs (AMD EPYC).", "r²SCAN+rVV10 single point with band energies, 3 runs (2 atoms, 2,400 k-points): from 5 s (bands at 52 k-points) to 11 s (bands at 1,791 k-points) on 4 vCPUs (AMD EPYC), summing to 23 s.", "r²SCAN+rVV10 single point with band energies (2 atoms, 2,400 k-points, bands at 6,059 k-points): 6 s on 16 vCPUs (AMD EPYC).", "Together these used 15 vCPU-minutes."]}}